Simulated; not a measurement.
{"formula": "Sr5As4", "space_group": "Cmce", "property": "surface energy and band edges", "of": {"face": "(1 0 0)", "termination": "As, with 2 Sr at 0.80 Å beneath it as cut"}, "method": {"name": "r²SCAN+rVV10 on a slab, with HSE06 for the band edges that are marked so", "program": "dft", "known_error": "In our tests on ten faces, ionisation energies were on average 0.4 eV off in HSE06 and 0.8 in r²SCAN, and up to 1.1 and 1.7 too low (MgO), and seven faces' affinities 0.3 and 0.4 eV off on average, and up to 0.9 and 1.2; the surface energy is untested."}, "notes": ["The cut breaks 12.1 Sr–As (3.16 Å) bonds per nm², for the two new faces together.", "The slab is bare and stoichiometric. A learned potential (PET-OMat) chose its cut and starting positions, from which r²SCAN+rVV10 relaxed it, with its middle held. A reconstruction may have been missed."], "caution": "The crystal's structure or ground state is in some doubt; see the notes after the results.", "values": {"surface_energy_J_per_m2": 0.82, "ionisation_energy_eV": 4.63, "electron_affinity_eV": 3.97, "ionisation_energy_hse06_eV": 4.75, "electron_affinity_hse06_eV": 3.7, "gap_at_face_eV": 0.67, "tensile_surface_stress_averaged_over_directions_N_per_m": 0.2, "outer_atoms_move_out_from_slab_middle_A": {"As": -0.09}}, "structure": {"cell": {"a": 16.074, "b": 8.116, "c": 8.156}, "sites": [["Sr", "4a", 0, 0, 0], ["Sr", "16g", 0.1468, 0.1683, 0.3367], ["As", "8d", 0.1968, 0, 0], ["As", "8f", 0, 0.1105, 0.6103]], "relaxed_in": "r²SCAN+rVV10", "starting_structure": "a calculated one from the Open Quantum Materials Database", "slab": {"atoms": 54, "thickness_A": 24.1, "surface_cell": {"a": 8.12, "b": 8.16, "gamma": 90.0}}}, "ground_state": {"method": "r²SCAN+rVV10", "program": "dft", "energy_above_hull_meV_per_atom": 0, "magnetic_order": "none"}, "notes_on_the_results": {"notes": ["The remaining notes are on the crystal's structure and ground state.", "At its size, the gap in r²SCAN+rVV10 is typically 20 to 40% too narrow, by our tests, and can be under half the real one."]}, "run_times": {"this_property": ["The learned potential PET-OMat, first guess at the structure, which DFT may not use (18 atoms): 8 s on 4 vCPUs (AMD EPYC).", "The learned potential PET-OMat, screening and relaxations of candidate slabs, 3 runs (at most 128 atoms): from 36 s (1 face) to 6.9 min (13 faces) on 16 vCPUs, summing to 9.0 min.", "r²SCAN+rVV10 relaxation in a fixed cell, 6 runs (cell with vacuum): from 25 s (36 atoms, 9 k-points, 4 steps) to 5.0 min (108 atoms, 6 k-points, 7 steps) on 16 vCPUs, summing to 10 min.", "r²SCAN+rVV10 single point, 10 runs: from 9 s (18 atoms, 80 k-points) to 3.5 min (108 atoms, 8 k-points, cell with vacuum) on 16 vCPUs, summing to 9.0 min.", "r²SCAN+rVV10 single point, 2 runs (36 atoms, 4 k-points, cell with vacuum): 49 to 56 s each on 4 vCPUs (Intel Xeon).", "r²SCAN+rVV10 single point with band energies, 3 runs (cell with vacuum): from 63 s (54 atoms, 16 k-points, bands at 16 k-points) to 8.2 min (108 atoms, 8 k-points, bands at 14 k-points) on 16 vCPUs, summing to 12 min.", "r²SCAN+rVV10 single point with band energies (18 atoms, 36 k-points, bands at 1 k-point): 25 s on 4 vCPUs (Intel Xeon).", "HSE06 single point with band energies (18 atoms, 36 k-points, bands at 3 k-points): 58 s on 32 vCPUs (Intel Xeon).", "HSE06 single point, 3 runs (cell with vacuum): from 39 s (36 atoms, 4 k-points) to 2.7 min (72 atoms, 2 k-points) on 16 vCPUs, summing to 4.6 min.", "Together these used 13 vCPU-hours.", "These runs were for 3 cuts of its faces together."]}}